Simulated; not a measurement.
{"material": "amorphous SiO₂/largely crystalline HfO₂ with an oxide layer of 75% Ti and 25% Pm", "family": "dipole layers between amorphous silica and largely crystalline hafnia", "design": {"dopant": "Ti", "codopant": "Pm", "share": 25}, "added_cations_1e14_per_cm2": {"Pm": 1.81, "Ti": 5.44}, "method": "Learned potentials made this structure. NEP89 quenched the two films, and PET-MAD relaxed them, and then, with every mass set to 25 u, melted the middle of the stack at 5000 K, held it at 3200 K for 4.5 ps, cooled it to 1400 K in 9 ps and then to 100 K, and relaxed it. r²SCAN in our DFT code at 500 eV (PAW, Γ point, dipole correction) then relaxed it for up to 12 steps, towards 0.12 eV/Å. Atoms tagged 0 stayed where the potentials put them, and those tagged 2 moved as one body. The undoped stacks' and crystalline oxides' values were calculated beforehand in our DFT code, with the same PAW files. A threshold shift is the vacuum step of a blank, which is the same stack with a layer of HfO₂, less this stack's. The learned potential is poor for open 4f shells, so it melted La in place of Pm, and only the DFT relaxation tells the two apart. There Pm is trivalent, with its 4f electrons held in the core, so their levels are left out of the gap.", "check_against_measurements": "This method missed its check: for six elements, differences between mean shifts were 0.32 V off, where 0.25 was allowed and predicting no change gives 0.44. That supports a large change's direction, and not its size. The other quantities are unchecked. No measured shift was compared for Pm. Measured with Ti alone, in other stacks: about +0.25 V for 1 nm of its oxide (Maeng et al., Applied Physics Letters 96, 082905, 2010).", "limits": "There is no silicon channel, gate metal or fixed charge, and the layer was put at the interface by hand. The potentials have no explicit long-range electrostatics. PET-MAD's energies favour large dipoles more than r²SCAN's do, so it probably exaggerates differences between layers. The slab's free faces can set its gap. The melt's height is fixed by an assumed volume for each oxide, which the added thickness mostly repeats.", "note": "This is one small glass. Its step scatters from glass to glass by 0.6 to 1.2 V, depending on the layer, so only the mean of many is a prediction. A state's shares are as our DFT code divides it among the atoms, and another division would give other shares.", "caution": "Some of these results are doubtful; see the notes after them.", "zero_of_the_shifts": "The blank only adds HfO₂ to HfO₂, which should shift nothing, yet its vacuum step lies 0.26 ± 0.05 V from that of the stack with no layer, for an unknown cause. So the zero of these shifts is unsure by about that much, and those from the blank were mostly more negative than the measured ones. This layer's mean shift is negative from the blank and positive from the stack with no layer, so the calculation doesn't show which way it moves a threshold.", "threshold_shift_of_all_cells_V": {"mean": -0.133, "standard_error": 0.073, "cells": 127, "mean_from_the_stack_with_no_layer": 0.135}, "r2SCAN": {"vacuum_step_hafnia_less_silica_eV": -0.205, "slab_gap_eV": 1.568, "highest_filled_state_shares": {"O": 0.95, "Si": 0.0, "Hf": 0.05, "Ti": 0.0, "Pm": 0.0}, "lowest_empty_state_shares": {"O": 0.2, "Si": 0.03, "Hf": 0.0, "Ti": 0.77, "Pm": 0.0}, "threshold_shift_V": -1.497, "largest_force_left_eV_per_angstrom": 0.079, "dopants": {"Pm": {"effective_coordination_number": 5.53, "oxygen_bond_angstrom": 2.416, "share_of_its_oxygens_on_Si": 0.42, "share_of_its_oxygens_on_Hf": 0.67}, "Ti": {"effective_coordination_number": 4.52, "oxygen_bond_angstrom": 1.892, "share_of_its_oxygens_on_Si": 0.48, "share_of_its_oxygens_on_Hf": 0.39}}, "Si_O_Si_bridges": 42, "oxygens_on_one_Si": 12, "O_O_bonds": 0}, "structure_from_the_learned_potentials": {"cell_angstrom": [10.5, 10.5, 29.0], "elements": "O O O O O Si Si Si Si O Si Si O O O O O O O O Si Si O O Si Si O O O O Si O O Si Si O O Si O O Si Si Si Si O Si O O O O O O Si Si O O O Si O O O O O Si O O O O O Si O O Hf O Hf Hf Hf Hf O O O O O O O O O O O Hf O O O O O O O O O O O O O O Hf Hf Hf O O O O O Hf Hf Hf O O O O O Hf Hf Hf Hf Hf Hf O Hf O Hf Hf O O O O O Hf Hf O O Hf O O O O O O O O O O O Ti O O Ti Ti Ti Pm O O Ti O Ti O Pm O", "tags": "01101001111001001110010101100011110000111111101110000111000000000011100122111121112121122122212112121221121221212121121212212222112211112122211211111111111111111111111", "positions_angstrom": [[1.5, 6.109, 8.586], [0.441, 2.53, 11.613], [0.967, 0.006, 11.325], [9.453, 1.032, 5.259], [7.557, 6.959, 12.735], [4.208, 8.184, 6.264], [9.647, 2.476, 6.054], [7.793, 5.607, 11.935], [0.854, 8.995, 10.923], [3.981, 9.32, 10.754], [7.78, 4.267, 9.523], [3.072, 6.487, 8.453], [7.533, 4.379, 7.955], [9.325, 4.959, 12.187], [8.498, 3.562, 5.64], [2.8, 2.696, 7.578], [2.176, 1.68, 9.799], [1.103, 4.982, 11.403], [4.382, 7.095, 12.467], [9.347, 2.106, 7.617], [7.524, 4.675, 6.369], [10.327, 3.971, 11.19], [7.769, 8.031, 7.698], [2.867, 1.392, 12.297], [6.704, 9.218, 7.728], [0.314, 7.149, 8.883], [5.318, 3.336, 16.232], [3.265, 4.152, 5.494], [8.193, 6.123, 5.984], [9.105, 8.671, 5.458], [1.627, 1.463, 11.291], [5.119, 2.588, 12.462], [8.841, 0.651, 9.807], [6.507, 2.997, 11.763], [9.963, 10.041, 5.77], [0.976, 9.902, 5.251], [5.645, 8.907, 6.543], [2.952, 1.328, 8.443], [6.141, 0.56, 10.626], [4.583, 8.398, 18.055], [2.045, 5.472, 16.39], [3.629, 7.736, 11.234], [7.727, 0.61, 11.026], [4.194, 1.462, 13.214], [10.01, 6.527, 10.13], [2.338, 2.895, 6.022], [6.609, 3.304, 10.157], [3.662, 6.76, 9.941], [7.548, 5.666, 10.336], [3.351, 7.867, 7.617], [0.69, 3.065, 5.889], [9.98, 10.101, 7.393], [4.397, 5.188, 6.132], [5.038, 10.178, 9.83], [5.881, 9.028, 9.093], [3.363, 6.398, 16.112], [5.934, 4.643, 5.929], [2.359, 10.478, 5.866], [3.961, 5.355, 7.7], [3.424, 9.337, 5.444], [2.252, 0.192, 7.498], [2.692, 1.472, 5.271], [4.458, 0.77, 8.706], [8.807, 7.499, 6.591], [10.143, 7.243, 7.454], [4.354, 6.725, 5.517], [0.858, 8.634, 9.347], [9.307, 3.756, 9.929], [6.766, 4.454, 12.511], [9.003, 0.622, 8.174], [7.481, 0.161, 7.744], [1.941, 7.894, 11.593], [3.905, 5.006, 23.32], [5.055, 3.255, 23.745], [7.974, 8.507, 19.635], [5.595, 3.442, 18.58], [3.343, 8.452, 16.274], [0.102, 9.508, 18.32], [10.305, 3.265, 23.749], [1.394, 10.157, 19.904], [2.465, 3.99, 15.856], [4.014, 3.264, 19.943], [2.613, 3.263, 23.696], [6.765, 6.904, 20.162], [5.376, 5.006, 21.931], [1.509, 3.343, 19.965], [4.116, 6.8, 19.948], [5.374, 8.508, 21.929], [10.302, 10.264, 23.744], [5.398, 10.355, 18.079], [7.86, 10.262, 23.694], [7.902, 8.512, 21.737], [5.376, 1.509, 21.926], [10.079, 7.1, 13.592], [2.61, 10.26, 23.691], [9.135, 10.248, 19.521], [8.211, 1.689, 15.139], [2.654, 1.515, 21.736], [4.334, 10.251, 16.23], [2.652, 8.513, 21.732], [9.683, 7.793, 18.932], [5.052, 10.258, 23.741], [5.05, 6.756, 23.744], [4.318, 5.036, 18.227], [5.659, 6.613, 18.564], [1.24, 10.264, 22.218], [2.929, 1.614, 19.578], [7.903, 5.01, 21.739], [10.301, 6.761, 23.745], [7.19, 7.829, 17.86], [7.858, 6.765, 23.695], [7.15, 2.117, 17.857], [6.494, 3.259, 22.219], [8.073, 1.549, 19.619], [1.244, 3.265, 22.221], [3.947, 10.324, 19.604], [9.847, 9.636, 14.202], [7.905, 1.514, 21.738], [6.656, 10.24, 19.749], [7.862, 3.262, 23.696], [2.835, 5.142, 19.682], [3.903, 8.508, 23.317], [9.153, 8.511, 23.322], [7.627, 3.316, 16.203], [6.49, 6.758, 22.22], [9.156, 5.011, 23.323], [2.609, 6.763, 23.688], [3.908, 1.508, 23.32], [1.632, 6.808, 20.104], [0.488, 3.214, 18.11], [6.491, 10.26, 22.219], [0.125, 8.513, 21.932], [1.534, 5.076, 17.943], [9.653, 2.558, 19.311], [6.872, 10.292, 16.532], [9.456, 3.888, 16.89], [9.157, 1.514, 23.323], [2.928, 8.462, 19.656], [0.126, 1.517, 21.933], [2.654, 5.008, 21.734], [1.239, 6.762, 22.216], [5.09, 0.156, 13.521], [1.964, 8.622, 17.801], [0.124, 5.012, 21.93], [3.608, 1.939, 14.643], [7.985, 9.836, 11.935], [7.751, 1.961, 11.965], [4.481, 1.71, 18.001], [6.716, 3.032, 20.162], [1.987, 8.778, 14.873], [6.886, 4.985, 17.971], [9.849, 0.425, 16.993], [0.203, 6.54, 11.89], [2.019, 1.972, 17.702], [7.482, 9.145, 14.456], [8.685, 0.02, 15.666], [8.662, 8.647, 13.086], [5.796, 9.751, 14.999], [5.457, 5.979, 14.262], [9.843, 8.455, 16.457], [5.114, 8.077, 15.148], [3.642, 2.597, 16.278], [0.775, 6.283, 15.783], [0.361, 8.097, 14.999], [10.032, 8.43, 11.617], [8.901, 6.293, 17.072], [7.392, 5.106, 15.305]]}, "structure_after_r2SCAN": {"cell_angstrom": [10.5, 10.5, 29.0], "elements": "O O O O O Si Si Si Si O Si Si O O O O O O O O Si Si O O Si Si O O O O Si O O Si Si O O Si O O Si Si Si Si O Si O O O O O O Si Si O O O Si O O O O O Si O O O O O Si O O Hf O Hf Hf Hf Hf O O O O O O O O O O O Hf O O O O O O O O O O O O O O Hf Hf Hf O O O O O Hf Hf Hf O O O O O Hf Hf Hf Hf Hf Hf O Hf O Hf Hf O O O O O Hf Hf O O Hf O O O O O O O O O O O Ti O O Ti Ti Ti Pm O O Ti O Ti O Pm O", "tags": "01101001111001001110010101100011110000111111101110000111000000000011100122111121112121122122212112121221121221212121121212212222112211112122211211111111111111111111111", "positions_angstrom": [[1.5, 6.109, 8.586], [0.456, 2.57, 11.609], [1.004, 0.033, 11.314], [9.453, 1.032, 5.259], [7.555, 6.994, 12.759], [4.208, 8.184, 6.264], [9.647, 2.476, 6.054], [7.79, 5.644, 11.956], [0.899, 9.023, 10.914], [3.997, 9.337, 10.754], [7.789, 4.305, 9.532], [3.072, 6.487, 8.453], [7.533, 4.379, 7.955], [9.327, 4.994, 12.192], [8.498, 3.562, 5.64], [2.8, 2.696, 7.578], [2.188, 1.699, 9.797], [1.096, 5.036, 11.402], [4.423, 7.123, 12.458], [9.347, 2.106, 7.617], [7.524, 4.675, 6.369], [10.336, 4.012, 11.197], [7.769, 8.031, 7.698], [2.873, 1.442, 12.309], [6.704, 9.218, 7.728], [0.325, 7.169, 8.886], [5.345, 3.519, 16.197], [3.265, 4.152, 5.494], [8.193, 6.123, 5.984], [9.105, 8.671, 5.458], [1.644, 1.499, 11.294], [5.124, 2.623, 12.421], [8.854, 0.684, 9.802], [6.526, 3.037, 11.776], [9.963, 10.041, 5.77], [0.976, 9.902, 5.251], [5.645, 8.907, 6.543], [2.952, 1.328, 8.443], [6.161, 0.581, 10.595], [4.628, 8.528, 18.047], [2.081, 5.592, 16.372], [3.653, 7.756, 11.232], [7.736, 0.639, 11.02], [4.204, 1.532, 13.218], [10.009, 6.576, 10.132], [2.338, 2.895, 6.022], [6.63, 3.34, 10.171], [3.664, 6.775, 9.936], [7.544, 5.697, 10.353], [3.351, 7.867, 7.617], [0.69, 3.065, 5.889], [9.98, 10.101, 7.393], [4.397, 5.188, 6.132], [5.053, 10.188, 9.828], [5.882, 9.029, 9.089], [3.403, 6.511, 16.079], [5.934, 4.643, 5.929], [2.359, 10.478, 5.866], [3.961, 5.355, 7.7], [3.424, 9.337, 5.444], [2.252, 0.192, 7.498], [2.692, 1.472, 5.271], [4.458, 0.77, 8.706], [8.807, 7.499, 6.591], [10.143, 7.243, 7.454], [4.354, 6.725, 5.517], [0.898, 8.646, 9.339], [9.322, 3.808, 9.927], [6.784, 4.484, 12.55], [9.003, 0.622, 8.174], [7.481, 0.161, 7.744], [1.972, 7.919, 11.596], [3.945, 5.148, 23.31], [5.095, 3.397, 23.735], [8.017, 8.638, 19.622], [5.646, 3.575, 18.578], [3.386, 8.558, 16.276], [0.147, 9.618, 18.314], [10.345, 3.406, 23.739], [1.429, 10.279, 19.883], [2.465, 4.109, 15.824], [4.062, 3.389, 19.933], [2.653, 3.404, 23.686], [6.803, 7.044, 20.144], [5.415, 5.148, 21.921], [1.543, 3.498, 19.952], [4.171, 6.938, 19.938], [5.414, 8.65, 21.919], [10.341, 10.405, 23.734], [5.424, 10.491, 18.065], [7.899, 10.404, 23.684], [7.941, 8.654, 21.727], [5.416, 1.651, 21.916], [10.089, 7.158, 13.59], [2.65, 10.401, 23.682], [9.171, 10.372, 19.464], [8.28, 1.878, 15.169], [2.694, 1.656, 21.726], [4.373, 10.352, 16.213], [2.692, 8.655, 21.722], [9.718, 7.903, 18.914], [5.092, 10.4, 23.731], [5.09, 6.898, 23.734], [4.375, 5.167, 18.226], [5.712, 6.747, 18.548], [1.28, 10.406, 22.208], [2.973, 1.758, 19.571], [7.943, 5.152, 21.729], [10.341, 6.902, 23.735], [7.238, 7.954, 17.839], [7.898, 6.907, 23.685], [7.207, 2.286, 17.836], [6.533, 3.4, 22.209], [8.108, 1.679, 19.607], [1.283, 3.407, 22.211], [3.99, 10.475, 19.581], [9.883, 9.727, 14.162], [7.945, 1.656, 21.728], [6.697, 10.377, 19.709], [7.902, 3.404, 23.686], [2.89, 5.292, 19.68], [3.942, 8.649, 23.307], [9.193, 8.653, 23.312], [7.698, 3.541, 16.236], [6.529, 6.9, 22.21], [9.196, 5.152, 23.313], [2.648, 6.905, 23.678], [3.948, 1.65, 23.31], [1.685, 6.956, 20.085], [0.551, 3.369, 18.119], [6.531, 10.401, 22.209], [0.164, 8.655, 21.922], [1.619, 5.229, 17.934], [9.722, 2.616, 19.267], [6.916, 10.437, 16.511], [9.503, 4.123, 16.938], [9.196, 1.655, 23.314], [2.98, 8.59, 19.657], [0.166, 1.659, 21.923], [2.694, 5.15, 21.724], [1.278, 6.904, 22.206], [5.102, 0.227, 13.518], [2.014, 8.745, 17.79], [0.164, 5.154, 21.92], [3.661, 2.058, 14.638], [8.006, 9.85, 11.896], [7.759, 1.984, 11.969], [4.532, 1.855, 17.962], [6.764, 3.171, 20.147], [2.012, 8.886, 14.893], [6.955, 5.112, 17.938], [9.927, 0.51, 16.934], [0.193, 6.594, 11.905], [2.064, 2.123, 17.697], [7.526, 9.256, 14.451], [8.722, 0.189, 15.637], [8.69, 8.726, 13.113], [5.836, 9.864, 15.008], [5.563, 6.152, 14.262], [9.851, 8.531, 16.428], [5.189, 8.166, 15.168], [3.69, 2.763, 16.267], [0.794, 6.39, 15.785], [0.391, 8.178, 15.004], [10.077, 8.466, 11.617], [8.913, 6.453, 17.093], [7.463, 5.342, 15.327]]}, "notes_on_the_results": {"known_limit": "Where our DFT code holds a lanthanide's 4f shell in the core, it uses pslibrary's PAW files with an added f projector. That projector was set by agreement with VASP, so a repeat in VASP isn't wholly independent. "}, "run_times": ["melt and quench of 2 cells with the learned potential PET-MAD, 64 runs (167 atoms): 2,032 to 8,424 s each on 4 vCPUs (AMD EPYC, Intel Xeon).", "r²SCAN relaxation in our DFT code, 128 runs (167 atoms): 123 to 1,285 s each on 16 vCPUs (AMD EPYC, Intel Xeon).", "HSE06 single point in our DFT code, 4 runs (167 atoms): 502 to 1,219 s each on 16 vCPUs (AMD EPYC, Intel Xeon)."]}